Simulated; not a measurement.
{"property": "formation energy and charge levels of a defect in a 2D semiconductor or insulator", "host": "monolayer SnS₂ (1T)", "formula": "SnS2", "defect": "N on a site of S beside N on a site of S in the same plane of atoms", "symbol": "N_S–N_S", "series": ["Atoms on a site of S, beside another of the same in the same plane of atoms, in monolayer SnS₂, with what is put in changing", "Monolayers with N on the site of an anion beside N on the site of an anion in the same plane of atoms, with the host changing"], "method": "Plane-wave PAW DFT in our DFT code, on a free-standing monolayer that repeats only in its plane, with no symmetry and no vibrations. r²SCAN+rVV10 made 94 rough relaxations in a cell of 36 sites at one k-point, from different sites, remade bonds, random moves and net spins, and from the lowest neutral shapes among 120 relaxations in a learned potential. The search had no starts from the learned potential PET-MAD. In 3,051 other cases its starts gave a neutral form over 0.1 eV (4% of a typical gap) below the other first starts' in 1.0%, and such a form of another defect in 2.4%. That test covered only neutral states. r²SCAN+rVV10 relaxed the lowest few at each charge in the main cell of 108 sites at Γ, and HSE06, which has no dispersion here, relaxed the lowest few of those, and each charge's shape at the next. r²SCAN+rVV10 also tried HSE06's lowest. rev-vdW-DF2 relaxed only r²SCAN+rVV10's lowest, or failing that HSE06's. Each of these three functionals has its own lattice, which is held. Forces were brought under 0.025 eV/Å. The charges from −2 to +2 were tried. The screened hybrid is a single point on HSE06's structure. It is r²SCAN with a share of exact exchange that follows the sheet's calculated screening, from 13% at short range to 100% at long range. Spin–orbit coupling is only in the values that name it, which are single points with any moment along the normal. Each listed charge's lowest state in the main cell was tested by our DFT code's search for lower electronic states. A charged cell is corrected to a lone defect by our own form of the dielectric-slab correction (after Komsa and others, Phys. Rev. X 4, 031044), with r²SCAN+rVV10's static polarisabilities and the far atoms' potentials.", "lab_check_and_known_error": "This kind missed its lab check for levels, sites and ionisation energies, and passed it for the type of doping. The levels were measured by tunnelling in Mo and W dichalcogenides on substrates, while these sheets are free, and are themselves uncertain by 0.1 to 0.35 eV. With spin–orbit shifts added, HSE06's one-electron levels missed 21 measured depths by 0.30 eV on average (14% of the gap, against a mark of 10%), mostly by being shallower, and ordered 87% of clearly different pairs rightly. Its charge transition levels missed 12 by 0.29 eV (15%), the screened hybrid's by 0.27 (14%), and both ordered only 55% rightly. HSE06 had the measured type of doping in 24 of 26 cases, and the site, shape or spin in 10 of 14, some of them measured on thicker crystals, and two hosts' ionisation energies missed by 3% on average. Before doubtful measurements were set aside those were 25 of 29, 10 of 15 and, for three hosts, 6%. No formation energy was checked against a measurement. In r²SCAN+rVV10, and mostly in Mo and W dichalcogenides, a cell about twice as large moved formation energies and levels by 0.02 eV on average (under 1% of the mean energy or gap), though a shallow carrier's can move by 0.2. In that functional VASP repeated 49 formation energies to 0.02 eV on average (0.7% of their mean size), and 99 levels to under 0.01 eV (0.3% of the gap). In 59 cases from across this kind, a search with three times the starts found an HSE06 state that was over 0.1 eV lower (4% of a typical gap) at 10 of 195 charges, by up to 0.85 eV, though at none in a Mo or W dichalcogenide.", "definitions": "A defect counts as named while its guests stay near their sites and no other atom leaves its own by most of a bond. Other defects of the same atoms, such as swaps, weren't searched in full. Charge transition levels are thermodynamic, between the lowest shapes and spins found at each charge, and include the weakly screened energy of charging a sheet in vacuum. Of the band gaps, only the screened hybrid's and G₀W₀'s have that energy too, so a level just beyond another method's edge (a negative depth) can be inside a free sheet's gap. The screened hybrid's depths can be a few tenths of an eV too large, as its gap is mostly wider than G₀W₀'s and lacks spin–orbit coupling. A substrate or a dielectric would narrow the gap, and make donors and acceptors shallower. A carrier spreads over the cell if its mean weight on the outer half of the atoms is over 60% of that on all. A charge that is only such a carrier isn't counted, and a method that doesn't hold a charge has no value for its levels. A defect that is positive at mid-gap acts as a donor, and one that is negative as an acceptor, while a neutral one may still be a deep trap. There two charges are given where a level lies within 0.1 eV, and a neutral defect's spread carrier counts as given up. The screening length is 2π times the in-plane polarisability. One-electron levels are Kohn–Sham eigenvalues above that method's valence band, aligned by the far atoms with no charge correction. They're among the ten bands on either side of the last filled one, less those that spread over the cell. Without spin or spin–orbit coupling each holds two electrons. HSE06's solid reservoirs have r²SCAN+rVV10's cells, which are scaled to its own minimum unless they hold layers, chains or molecules. In a limit that is rich in one of the host's elements, the monolayer sets the other's, and no further compound is considered. A method in which the monolayer is unstable against its elements has no such limits. Heights count from the bent sheet, and nearest atoms are in Å from the defect's middle, with z along the normal. Moments are Hirshfeld's. A small v is a vacancy.", "notes": ["In the screened hybrid the charge +1 is stable over less than 0.15 eV, which is within the method's error.", "In HSE06 the charge -2 is stable over less than 0.15 eV, which is within the method's error."], "host_values": {"lattice_constants_Å": {"HSE06": [3.66], "r²SCAN+rVV10": [3.655], "rev-vdW-DF2": [3.683]}, "bonds_in_HSE06_Å": {"Sn–S": [2.56]}, "band_gap_eV": {"HSE06": 2.52, "screened hybrid": 3.58, "r²SCAN+rVV10": 1.95, "rev-vdW-DF2": 1.48, "r²SCAN+rVV10 with spin–orbit coupling": 1.96, "G₀W₀ from r²SCAN, on HSE06's structure": 3.38}, "valence_band_from_the_vacuum_eV": {"HSE06": -7.44, "screened hybrid": -8.03, "r²SCAN+rVV10": -7.11, "rev-vdW-DF2": -6.95, "r²SCAN+rVV10 with spin–orbit coupling": -7.11}, "static_screening_length_in_r²SCAN+rVV10_Å": 46.2, "carriers_trapped_by_the_perfect_sheet": {"about": "In the same cells and methods, the sheet with no defect was searched for a pair of holes or of electrons that traps itself, from joined atoms and broken bonds, and in HSE06 for a single carrier, from a few distortions. A positive depth means that they are lower trapped than in the band, and a negative one that the state is metastable. No barrier to trapping was calculated, and none of this was checked against a measurement.", "states": [{"carriers": "two holes", "structure_in_HSE06": "Of the host's atoms, these have drawn together: S–S from 3.66 to 2.11 Å. Of the host's atoms, these have drawn apart: S–Sn from 2.56 to 3.73 Å and S–Sn from 2.56 to 3.74 Å. The sheet bends by 0.2 Å across the cell.", "transition": "(+2/0)", "above_the_valence_band_eV": {"HSE06": 0.08, "screened hybrid": 0.51, "r²SCAN+rVV10": -0.37}}]}, "formation_energy_eV_per_formula_unit": {"HSE06": -1.36, "r²SCAN+rVV10": -1.38, "rev-vdW-DF2": -1.11}}, "formation_energy_when_neutral_eV": {"from N₂ gas and α-S": {"HSE06": 5.77, "r²SCAN+rVV10": 5.48, "rev-vdW-DF2": 5.0}, "on the two limits": "They are lower bounds, since a guest's own compounds with the host's elements may form first, which can raise them by several eV.", "Sn-rich, with N from N₂ gas": {"HSE06": 4.41, "r²SCAN+rVV10": 4.1, "rev-vdW-DF2": 3.89}, "S-rich, with N from N₂ gas": {"HSE06": 5.77, "r²SCAN+rVV10": 5.48, "rev-vdW-DF2": 5.0}}, "energy_to_part_it_into_its_two_neutral_defects_eV": {"HSE06": 0.24, "r²SCAN+rVV10": -0.04, "rev-vdW-DF2": 0.54}, "charge_with_the_Fermi_level_at_mid_gap": {"HSE06": "0", "screened hybrid": "0", "r²SCAN+rVV10": "0", "rev-vdW-DF2": "0"}, "charges_stable_within_the_gap": {"HSE06": [2, 0, -1, -2], "screened hybrid": [2, 1, 0, -1, -2]}, "charge_transition_levels": [{"transition": "(+2/+1)", "from_the_vacuum_eV": {"HSE06": -6.58, "screened hybrid": -6.82, "r²SCAN+rVV10": -6.88, "rev-vdW-DF2": -6.8, "r²SCAN+rVV10 with spin–orbit coupling": -6.87}, "above_the_valence_band_eV": {"HSE06": 0.86, "screened hybrid": 1.21, "r²SCAN+rVV10": 0.24, "rev-vdW-DF2": 0.14, "r²SCAN+rVV10 with spin–orbit coupling": 0.24}, "below_the_conduction_band_eV": {"HSE06": 1.66, "screened hybrid": 2.38, "r²SCAN+rVV10": 1.71, "rev-vdW-DF2": 1.34, "r²SCAN+rVV10 with spin–orbit coupling": 1.71}, "notes_on_the_results": {"caution": ["In HSE06 the charge +1 is never the lowest (negative U)."]}}, {"transition": "(+1/0)", "from_the_vacuum_eV": {"HSE06": -6.63, "screened hybrid": -6.68, "r²SCAN+rVV10": -6.65, "rev-vdW-DF2": -6.73, "r²SCAN+rVV10 with spin–orbit coupling": -6.65}, "above_the_valence_band_eV": {"HSE06": 0.81, "screened hybrid": 1.35, "r²SCAN+rVV10": 0.46, "rev-vdW-DF2": 0.22, "r²SCAN+rVV10 with spin–orbit coupling": 0.46}, "below_the_conduction_band_eV": {"HSE06": 1.71, "screened hybrid": 2.24, "r²SCAN+rVV10": 1.49, "rev-vdW-DF2": 1.27, "r²SCAN+rVV10 with spin–orbit coupling": 1.5}, "notes_on_the_results": {"caution": ["In HSE06 the charge +1 is never the lowest (negative U)."]}}, {"transition": "(0/-1)", "from_the_vacuum_eV": {"HSE06": -5.6, "screened hybrid": -5.88, "r²SCAN+rVV10": -5.87, "rev-vdW-DF2": -5.45, "r²SCAN+rVV10 with spin–orbit coupling": -5.87}, "above_the_valence_band_eV": {"HSE06": 1.84, "screened hybrid": 2.15, "r²SCAN+rVV10": 1.24, "rev-vdW-DF2": 1.49, "r²SCAN+rVV10 with spin–orbit coupling": 1.24}, "below_the_conduction_band_eV": {"HSE06": 0.68, "screened hybrid": 1.44, "r²SCAN+rVV10": 0.71, "rev-vdW-DF2": -0.01, "r²SCAN+rVV10 with spin–orbit coupling": 0.71}}, {"transition": "(-1/-2)", "from_the_vacuum_eV": {"HSE06": -5.05, "screened hybrid": -5.05, "r²SCAN+rVV10": -5.04, "rev-vdW-DF2": -5.21, "r²SCAN+rVV10 with spin–orbit coupling": -5.03}, "above_the_valence_band_eV": {"HSE06": 2.39, "screened hybrid": 2.97, "r²SCAN+rVV10": 2.08, "rev-vdW-DF2": 1.73, "r²SCAN+rVV10 with spin–orbit coupling": 2.08}, "below_the_conduction_band_eV": {"HSE06": 0.13, "screened hybrid": 0.61, "r²SCAN+rVV10": -0.12, "rev-vdW-DF2": -0.25, "r²SCAN+rVV10 with spin–orbit coupling": -0.12}}, {"transition": "(+2/0)", "from_the_vacuum_eV": {"HSE06": -6.61, "screened hybrid": -6.75, "r²SCAN+rVV10": -6.76, "rev-vdW-DF2": -6.77, "r²SCAN+rVV10 with spin–orbit coupling": -6.76}, "above_the_valence_band_eV": {"HSE06": 0.84, "screened hybrid": 1.28, "r²SCAN+rVV10": 0.35, "rev-vdW-DF2": 0.18, "r²SCAN+rVV10 with spin–orbit coupling": 0.35}, "below_the_conduction_band_eV": {"HSE06": 1.69, "screened hybrid": 2.31, "r²SCAN+rVV10": 1.6, "rev-vdW-DF2": 1.31, "r²SCAN+rVV10 with spin–orbit coupling": 1.6}}], "agreement_of_the_methods": "HSE06, r²SCAN+rVV10 and rev-vdW-DF2 agree on the sign of the formation energy from the elements, and span 0.77 eV, or 13% of the largest. HSE06, screened hybrid, r²SCAN+rVV10 and rev-vdW-DF2 agree on its charge at mid-gap. From the vacuum, the 4 functionals' (+2/+1) levels span 0.30 eV, or 12% of HSE06's gap. From the vacuum, the 4 functionals' (+1/0) levels span 0.10 eV, or 4% of HSE06's gap. From the vacuum, the 4 functionals' (0/-1) levels span 0.43 eV, or 17% of HSE06's gap. From the vacuum, the 4 functionals' (-1/-2) levels span 0.17 eV, or 7% of HSE06's gap. From the vacuum, the 4 functionals' (+2/0) levels span 0.16 eV, or 6% of HSE06's gap.", "states": [{"charge": 2, "method": "HSE06", "net_spin_μB": 0, "structure": "One N lies 0.53 Å inwards and 0.22 Å sideways from a site of S, with 3 Sn at 1.99, 2.09 and 2.16 Å. One N lies 2.04 Å inwards and 0.98 Å sideways from a site of S, with 2 S at 1.73 and 1.75 Å and 1 Sn at 2.06 Å. From it, that site's other neighbours are 2 Sn at 2.99 and 3.08 Å. The two sites are 3.66 Å apart, in one plane of atoms. Of the host's atoms, these have drawn together: Sn–Sn from 3.66 to 3.16 Å. Of the host's atoms, these have drawn apart: S–Sn from 2.56 to 3.07 Å, S–Sn from 2.56 to 3.13 Å and S–Sn from 2.56 to 3.23 Å. The sheet bends by 0.2 Å across the cell. The N and the other N are 3.46 Å apart.", "Bader_charges_e": ["N -1.45", "N -1.30"], "one_electron_levels_in_the_gap_eV": {"HSE06": ["0.09: filled, 77% on S, 13% on N, 9% on Sn"], "r²SCAN+rVV10 with spin–orbit coupling": ["0.00 (×2): filled", "0.04 (×2): filled", "1.75 (×2): empty"]}, "charge_correction_eV": 2.39, "nearest_atoms": ["N 1.33 -1.89 0.83", "N -0.67 0.45 -0.76", "S -2.19 0.54 -1.58", "S 0.73 0.57 -1.79", "Sn -0.50 -1.29 0.32", "Sn 2.97 -0.87 0.03", "Sn 1.30 -3.86 -0.06", "Sn 1.35 2.65 -0.59", "Sn -2.73 2.72 -0.49", "S 3.12 -2.86 -1.57", "S -0.75 -2.90 -1.51", "S -0.70 3.65 -1.69", "S 2.70 1.40 1.14", "S 3.04 -4.90 1.44", "S -4.17 1.53 1.24", "S 4.82 -1.77 1.45", "S 1.15 4.47 1.16", "S -2.48 4.52 1.22", "S -0.62 -4.86 1.43", "S -2.49 -1.70 1.57", "Sn -4.33 -0.69 0.06"]}, {"charge": 1, "method": "HSE06", "net_spin_μB": 1, "structure": "One N lies 0.65 Å inwards from a site of S, with 3 Sn at 2.05 and 2.12 (×2) Å. One N lies 2.08 Å inwards and 1.34 Å sideways from a site of S, with 1 S at 1.64 Å and 2 Sn at 2.15 and 2.19 Å. From it, that site's other neighbours are 1 Sn at 3.73 Å. The two sites are 3.66 Å apart, in one plane of atoms. Of the host's atoms, these have drawn apart: S–Sn from 2.56 to 3.02 Å and S–Sn from 2.56 to 3.12 Å. The sheet bends by 0.3 Å across the cell. The N and the other N are 4.14 Å apart.", "largest_moments_μB": ["N 0.46", "S 0.29", "Sn 0.06", "S 0.06"], "Bader_charges_e": ["N -1.45", "N -1.32"], "one_electron_levels_in_the_gap_eV": {"HSE06": ["0.15: up, filled, 51% on S, 42% on N, 7% on Sn", "0.33: up, filled, 71% on S, 21% on N, 8% on Sn", "0.16: down, filled, 49% on N, 45% on S, 6% on Sn", "0.45: down, filled, 75% on S, 16% on N, 9% on Sn", "1.85: down, empty, 50% on S, 31% on N, 19% on Sn"], "r²SCAN+rVV10 with spin–orbit coupling": ["0.05: filled", "0.27: filled", "0.32: filled", "0.42: filled", "0.50: filled", "1.16: empty"]}, "charge_correction_eV": 0.6, "nearest_atoms": ["N 1.62 -1.88 0.59", "N -1.38 0.58 -0.85", "S -2.42 0.06 -2.00", "Sn -0.01 -1.07 -0.37", "Sn 3.33 -0.92 -0.18", "Sn 1.65 -3.86 -0.16", "Sn -2.16 2.48 -0.21", "Sn 1.83 2.46 -0.53", "Sn -4.03 -0.91 -0.07", "S 1.63 0.33 -1.78", "S -1.97 -1.79 1.16", "S -0.23 3.44 -1.59", "S 3.55 -3.00 -1.69", "S -0.35 -3.01 -1.81", "S -3.83 1.26 1.25", "S 3.25 1.29 1.19", "S -0.22 -4.92 1.29", "S -2.00 4.38 1.37", "S 5.16 -1.87 1.35", "S 1.62 4.33 1.22", "S 3.40 -4.97 1.35", "S -3.93 3.41 -1.60"], "next_states_found": [{"higher_by_eV": {"HSE06": 0.42}, "net_spin_μB": 1, "structure": "One N lies 0.51 Å inwards and 0.26 Å sideways from a site of S, with 3 Sn at 2.00, 2.09 and 2.16 Å. One N lies 1.98 Å inwards and 0.97 Å sideways from a site of S, with 2 S at 1.74 and 1.76 Å and 1 Sn at 2.07 Å. From it, that site's other neighbours are 2 Sn at 2.88 and 3.12 Å. The two sites are 3.66 Å apart, in one plane of atoms. Of the host's atoms, these have drawn together: Sn–Sn from 3.66 to 3.14 Å. Of the host's atoms, these have drawn apart: S–Sn from 2.56 to 3.03 Å, S–Sn from 2.56 to 3.08 Å and S–Sn from 2.56 to 3.12 Å. The sheet bends by 0.2 Å across the cell. The N and the other N are 3.40 Å apart."}]}, {"charge": 0, "method": "HSE06", "net_spin_μB": 0, "structure": "One N lies 0.65 Å inwards from a site of S, with 3 Sn at 2.07 and 2.12 (×2) Å. One N lies 2.12 Å inwards and 1.17 Å sideways from a site of S, with 1 S at 1.69 Å and 2 Sn at 2.10 and 2.12 Å. From it, that site's other neighbours are 1 Sn at 3.55 Å. The two sites are 3.66 Å apart, in one plane of atoms. Of the host's atoms, these have drawn apart: S–Sn from 2.56 to 3.07 Å. The sheet bends by 0.2 Å across the cell. The N and the other N are 4.06 Å apart.", "Bader_charges_e": ["N -1.45", "N -1.37"], "one_electron_levels_in_the_gap_eV": {"HSE06": ["0.25: filled, 53% on N, 40% on S, 6% on Sn", "0.53 (×2): filled, 66% on S, 22% on N, 12% on Sn"], "r²SCAN+rVV10 with spin–orbit coupling": ["0.42 (×2): filled", "0.52 (×2): filled", "0.60 (×2): filled"]}, "nearest_atoms": ["N 1.55 -1.88 0.59", "N -1.27 0.62 -0.91", "S -2.49 0.03 -1.91", "Sn -0.11 -1.06 -0.31", "Sn -2.17 2.37 -0.19", "Sn 3.26 -0.93 -0.21", "Sn 1.56 -3.86 -0.17", "S 1.64 0.28 -1.82", "S -0.26 3.44 -1.62", "Sn 1.78 2.42 -0.60", "S 3.49 -3.03 -1.69", "Sn -4.01 -0.93 -0.21", "S -0.39 -3.02 -1.79", "S -2.04 -1.87 1.18", "S -3.90 1.22 1.25", "S 3.20 1.28 1.16", "S -2.03 4.33 1.35", "S 5.10 -1.89 1.33", "S -0.27 -4.96 1.28", "S 3.34 -4.99 1.34", "S 1.59 4.29 1.20", "S -3.94 3.37 -1.59"], "next_states_found": [{"higher_by_eV": {"HSE06": 0.26}, "net_spin_μB": 2, "structure": "One N lies 0.76 Å inwards and 0.05 Å sideways from a site of S, with 3 Sn at 2.18 and 2.20 (×2) Å. One N lies 0.76 Å inwards and 0.05 Å sideways from a site of S, with 3 Sn at 2.18 and 2.20 (×2) Å. The two sites are 3.65 Å apart, in one plane of atoms. The sheet bends by 0.2 Å across the cell. The N and the other N are 3.56 Å apart."}]}, {"charge": -1, "method": "HSE06", "net_spin_μB": 1, "structure": "One N lies 0.75 Å inwards and 0.07 Å sideways from a site of S, with 3 Sn at 2.19 (×2) and 2.22 Å. One N lies 0.66 Å inwards and 0.05 Å sideways from a site of S, with 3 Sn at 2.10 Å. The two sites are 3.66 Å apart, in one plane of atoms. The sheet bends by 0.2 Å across the cell. The N and the other N are 3.54 Å apart.", "largest_moments_μB": ["N 0.80", "S 0.06", "S 0.05"], "Bader_charges_e": ["N -1.09", "N -1.47"], "one_electron_levels_in_the_gap_eV": {"HSE06": ["0.11 (×2): up, filled, 86% on S, 8% on Sn, 6% on N", "0.49: up, filled, 60% on N, 34% on S, 6% on Sn", "0.07 (×2): down, filled, 86% on S, 8% on Sn, 6% on N", "0.13 (×2): down, filled, 84% on S, 8% on N, 8% on Sn", "0.49: down, filled, 60% on N, 34% on S, 6% on Sn", "2.35: down, empty, 66% on N, 26% on S, 8% on Sn"], "r²SCAN+rVV10 with spin–orbit coupling": ["0.08 (×2): filled", "0.13 (×3): filled", "0.16: filled", "0.69 (×2): filled", "1.61: empty"]}, "charge_correction_eV": 0.6, "nearest_atoms": ["N 0.89 -1.53 0.54", "N -0.89 1.53 0.64", "Sn 0.76 2.53 -0.17", "Sn -0.87 -0.39 -0.21", "Sn -2.57 2.51 -0.13", "Sn 2.67 -0.56 -0.24", "Sn 0.89 -3.60 -0.18", "S -0.96 -2.65 -1.64", "S 1.00 0.52 -1.79", "S 2.81 -2.71 -1.65", "S -2.84 0.46 -1.69", "S -0.93 3.80 -1.66", "S 2.62 1.48 1.30", "S 2.69 -4.68 1.34", "S -0.88 -4.67 1.34", "S -2.65 -1.54 1.30", "S 4.47 -1.59 1.32", "S -2.69 4.66 1.36", "S -4.48 1.55 1.35", "S 0.86 4.66 1.35"]}, {"charge": -2, "method": "HSE06", "net_spin_μB": 0, "structure": "One N lies 0.66 Å inwards and 0.08 Å sideways from a site of S, with 3 Sn at 2.09 (×2) and 2.12 Å. One N lies 0.66 Å inwards and 0.08 Å sideways from a site of S, with 3 Sn at 2.09 (×2) and 2.12 Å. The two sites are 3.66 Å apart, in one plane of atoms. The sheet bends by 0.2 Å across the cell. The N and the other N are 3.51 Å apart.", "Bader_charges_e": ["N -1.47", "N -1.47"], "one_electron_levels_in_the_gap_eV": {"HSE06": ["0.07: filled, 89% on S, 7% on Sn", "0.17 (×2): filled, 83% on S, 10% on N, 8% on Sn", "0.19: filled, 80% on S, 12% on N, 8% on Sn", "0.24: filled, 88% on S, 8% on Sn", "0.29: filled, 80% on S, 12% on N, 8% on Sn", "0.63: filled, 60% on N, 35% on S, 6% on Sn", "0.67: filled, 60% on N, 35% on S, 6% on Sn"], "r²SCAN+rVV10 with spin–orbit coupling": ["0.07 (×4): filled", "0.12 (×2): filled", "0.18 (×2): filled", "0.21 (×4): filled", "0.26 (×2): filled", "0.33 (×2): filled", "0.83 (×2): filled", "0.87 (×2): filled"]}, "charge_correction_eV": 2.44, "nearest_atoms": ["N 0.88 -1.52 0.63", "N -0.88 1.52 0.63", "Sn 0.86 -3.46 -0.15", "Sn -2.56 2.47 -0.15", "Sn 2.56 -0.60 -0.20", "Sn 0.76 2.51 -0.20", "Sn -0.77 -0.44 -0.16", "S -1.02 -2.68 -1.68", "S -2.83 0.45 -1.68", "S 1.01 0.58 -1.84", "S 2.82 -2.72 -1.68", "S -0.94 3.80 -1.68", "S 2.61 1.51 1.29", "S -2.70 4.65 1.34", "S 2.68 -4.67 1.34", "S -0.91 -4.67 1.34", "S -4.49 1.55 1.34", "S 0.85 4.66 1.33", "S 4.47 -1.59 1.33", "S -2.67 -1.54 1.29"]}], "lowest_neutral_shapes_of_the_search": [{"method": "r²SCAN+rVV10, roughly, in the small cell", "above_the_lowest_eV": 0.0, "net_spin_μB": 0, "structure": "One N lies 0.57 Å inwards and 0.05 Å sideways from a site of S, with 3 Sn at 2.08 and 2.12 (×2) Å. One N lies 2.01 Å inwards and 1.08 Å sideways from a site of S, with 1 S at 1.70 Å and 2 Sn at 2.11 and 2.13 Å. From it, that site's other neighbours are 1 Sn at 3.38 Å. The two sites are 3.66 Å apart, in one plane of atoms. Of the host's atoms, these have drawn apart: S–Sn from 2.57 to 3.03 Å. The N and the other N are 4.06 Å apart."}, {"method": "r²SCAN+rVV10, roughly, in the small cell", "above_the_lowest_eV": 0.27, "net_spin_μB": 0, "structure": "One N lies 0.70 Å inwards from a site of S, with 3 Sn at 2.07, 2.09 and 2.14 Å. One N lies 1.29 Å inwards and 0.29 Å sideways from a site of S, with 1 S at 1.93 Å and 3 Sn at 2.16, 2.18 and 2.27 Å. The two sites are 3.65 Å apart, in one plane of atoms. Of the host's atoms, these have drawn apart: S–Sn from 2.57 to 3.51 Å. The N and the other N are 3.44 Å apart."}, {"method": "r²SCAN+rVV10, roughly, in the small cell", "above_the_lowest_eV": 1.04, "net_spin_μB": 0, "structure": "One N lies 0.76 Å inwards and 0.06 Å sideways from a site of S, with 3 Sn at 2.16 Å. One N lies 0.77 Å inwards and 0.07 Å sideways from a site of S, with 3 Sn at 2.17 Å. The two sites are 3.65 Å apart, in one plane of atoms. The N and the other N are 3.53 Å apart."}], "run_times": ["r²SCAN+rVV10 single point in our DFT code (36 atoms): 12 s on 4 vCPUs (AMD EPYC).", "r²SCAN+rVV10 rough relaxations of the search, up to eight in turn, in our DFT code, 16 runs (36 atoms): 71 to 715 s each on 4 vCPUs (AMD EPYC 9755).", "relaxations with a learned potential, and not DFT (36 atoms): 10 s on one shared H100.", "r²SCAN+rVV10 single point in our DFT code, 7 runs (108 atoms): 35 to 188 s each on 16 vCPUs (AMD EPYC, AMD EPYC 9755, Intel Xeon 6975P-C).", "r²SCAN+rVV10 relaxation in our DFT code, 8 runs (108 atoms): 183 to 439 s each on 16 vCPUs (AMD EPYC 9755).", "HSE06 single point in our DFT code (108 atoms): 15 s on one H200.", "HSE06 relaxation in our DFT code, 15 runs (108 atoms): 15 to 45 s each on one H100.", "HSE06 search for a lower electronic state in our DFT code, 5 runs (108 atoms): 39 to 40 s each on one H100.", "r²SCAN+rVV10 search for a lower electronic state in our DFT code, 5 runs (108 atoms): 216 to 359 s each on 16 vCPUs (AMD EPYC 9755, Intel Xeon 6975P-C).", "screened hybrid single point in our DFT code (108 atoms): 28 s on one H200.", "screened hybrid single point with a search for a lower electronic state in our DFT code, 5 runs (108 atoms): 44 to 121 s each on one H100.", "rev-vdW-DF2 single point in our DFT code (108 atoms): 37 s on 16 vCPUs (AMD EPYC).", "rev-vdW-DF2 relaxation with a search for a lower electronic state in our DFT code, 5 runs (108 atoms): 157 to 529 s each on 16 vCPUs (AMD EPYC 9755).", "r²SCAN+rVV10 spin–orbit single point in our DFT code (108 atoms): 14 s on one H200.", "r²SCAN+rVV10 spin–orbit single point with a search for a lower electronic state in our DFT code, 5 runs (108 atoms): 13 to 31 s each on one H100."]}